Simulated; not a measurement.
{"formula": "Cs3RbZn2Cl8", "space_group": "P-3m1", "property": "Bader charges", "method": {"name": "r²SCAN+rVV10, with Bader's analysis of the density", "program": "our DFT code", "known_error": "In our tests on over 100 crystals, our DFT code's and VASP's mean charges of an element differed by 0.01 e in the median, and by about 0.3 e at most, in perchlorates, where our DFT code's match a calculation with all the electrons."}, "notes": ["A Bader charge is not an oxidation state: in a salt it's usually smaller, and in an alloy it also counts how the atoms share the space.", "Our own script averages the atoms' charges, and gives any maximum of the density on a bond between two like atoms of a non-metal or metalloid to those atoms.", "The remaining notes are on the crystal's structure and ground state.", "The gap of a halide in r²SCAN+rVV10 is typically 25 to 35% too narrow, by our tests."], "values": {"mean_charges_e": {"Cs": 0.89, "Rb": 0.84, "Zn": 1.17, "Cl": -0.73}, "mean_basin_volumes_Å3": {"Cs": 41.6, "Rb": 24.9, "Zn": 12.5, "Cl": 37.1}}, "structure": {"cell": {"a": 7.499, "c": 9.698}, "sites": [["Cs", "1a", 0, 0, 0], ["Cs", "2d", "1/3", "2/3", 0.3735], ["Rb", "1b", 0, 0, 0.5], ["Zn", "2d", "1/3", "2/3", 0.8086], ["Cl", "2d", "1/3", "2/3", 0.0352], ["Cl", "6i", 0.175, 0.825, 0.7082]], "relaxed_in": "r²SCAN+rVV10", "starting_structure": "a calculated one from the Alexandria database"}, "ground_state": {"method": "r²SCAN+rVV10", "program": "our DFT code", "energy_above_hull_meV_per_atom": 55, "magnetic_order": "none"}, "run_times": {"this_property": ["Our DFT code, r²SCAN+rVV10 single point with Bader charges (14 atoms, 100 k-points): 50 s on 4 vCPUs (Intel Xeon)."]}}